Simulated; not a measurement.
{"formula": "YZrZn2", "space_group": "P4/mmm", "property": "relaxed structure and formation energy", "method": {"name": "r²SCAN", "program": "dft", "known_error": "On alloys and other crystals with few anions or none in our tests, it missed measured formation enthalpies by 0.05 eV per atom and volumes by 1.5% on average. Its competing phases and elements may have used any of our builds. Put on one zero, their energies agreed within 0.13 meV per atom in nine of ten, but about one magnetic run in fifty ended in another state."}, "notes": ["A learned potential took the relaxation's first steps, and DFT finished it. No distortion of lower symmetry was looked for, except any that an order of spins or orbitals brings, so the crystal may be unstable against one.", "The hull is built from a list of measured and predicted phases of these elements, in the same method. Most of those were relaxed by a learned potential and then loosely by DFT, which in a few left the potential's cell as it was.", "In our tests the cohesive energies of 22 transition metals missed by 0.4 eV per atom on average, and a compound carries its elements' errors in proportion.", "The states at the Fermi level are averaged over about 0.1 eV.", "The formation energy is relative to hcp Y (ferromagnetic in r²SCAN, unlike the real metal; the moments lower that metal by about 40 meV per Y atom), ω-Zr (lower in r²SCAN than its usual form) and hcp Zn.", "Our list of phases has no other structure of this formula, so none was compared.", "r²SCAN can give a metal moments that are too large, or that the real one lacks, and can choose the wrong order."], "structure": {"cell": {"a": 4.888, "c": 3.412}, "sites": [["Y", "1a", 0, 0, 0], ["Zr", "1c", 0.5, 0.5, 0], ["Zn", "2e", 0, 0.5, 0.5]], "relaxed_in": "r²SCAN", "before_relaxation": {"source": "a calculated one from the Alexandria database", "space_group": "P4/mmm", "cell": {"a": 4.907, "c": 3.419}, "sites": [["Y", "1a", 0, 0, 0], ["Zr", "1c", 0.5, 0.5, 0], ["Zn", "2e", 0, 0.5, 0.5]]}}, "values": {"formation_energy_eV_per_atom": -0.287, "energy_above_hull_meV_per_atom": 67, "cohesive_energy_eV_per_atom": 3.48, "band_gap_eV": 0.0, "states_at_fermi_level_per_eV_per_atom": 0.66, "unenhanced_sommerfeld_coefficient_mJ_per_K2_per_mol_of_atoms": 1.56, "density_g_per_cm3": 6.33, "volume_Å3_per_atom": 20.38, "magnetic_order": "antiferromagnetic", "kind_of_order_is_decided_in_this_method": true, "net_moment_μB_per_formula_unit": 0.0, "dimensions_of_bonding": 3, "is_polar": false, "nearest_neighbours_Å": {"Y–Zn": 2.98, "Zr–Zn": 2.98}, "neighbours": {"Y": "8 Zn at 2.98 Å, 2 Y at 3.41 Å and 4 Zr at 3.46 Å", "Zr": "8 Zn at 2.98 Å, 2 Zr at 3.41 Å and 4 Y at 3.46 Å", "Zn": "4 Y at 2.98 Å and 4 Zr at 2.98 Å"}, "shortest_distances_of_other_pairs_Å": {"Zn–Zn": 3.41}, "lowest_mixture_of_other_formulas": [{"formula": "YZn", "space_group": "Pm-3m", "share_of_atoms": 0.5, "formation_energy_eV_per_atom": -0.385, "structure_is_from": "the Materials Project"}, {"formula": "ZrZn", "space_group": "Pm-3m", "share_of_atoms": 0.5, "formation_energy_eV_per_atom": -0.322, "structure_is_from": "the Materials Project"}], "energy_above_that_mixture_meV_per_atom": 67}, "run_times": {"relaxation_and_ground_state": ["The learned potential PET-MAD, first guess at the structure, which DFT may not use (4 atoms): 16 s on 4 vCPUs (Intel Xeon).", "r²SCAN single point, 11 runs: from 6 s (4 atoms, 175 k-points, spin-polarised) to 62 s (16 atoms, 5×5×5 k-mesh, spin-polarised, light settings) on 4 vCPUs (Intel Xeon), summing to 3.5 min.", "r²SCAN single point (8 atoms, 1,280 k-points, spin-polarised): 34 s on 16 vCPUs (Intel Xeon).", "r²SCAN relaxation (4 atoms, 448 k-points, spin-polarised, 4 steps): 18 s on 4 vCPUs (Intel Xeon).", "r²SCAN relaxation, 2 runs (spin-polarised): 21 s (8 atoms, 1,280 k-points, 4 steps) and 36 s (4 atoms, 2,560 k-points, 5 steps) on 16 vCPUs.", "r²SCAN single point with band energies (8 atoms, 1,280 k-points, bands at 158 k-points, spin-polarised): 47 s on 16 vCPUs (Intel Xeon).", "Together these used 53 vCPU-minutes."]}}